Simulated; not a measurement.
{"step": "ring-C6* → chain-C6*", "abbreviations": {"ring-C6": "a ring of bare carbon atoms, C6", "chain-C6": "a chain of bare carbon atoms, C6"}, "face": "Mo(321)", "about": "Part of a survey of atoms and small clusters of C, B, Si and P, some with N or O, which a precursor or co-reactant might leave in the thermal atomic layer deposition of Mo on itself. The slab was cut from the crystal at rev-vdW-DF2's lattice (a = 3.149 Å), and is 8.2 Å thick, with its lowest 45% of atoms held. It has narrow (110) terraces, between close-packed steps. In rev-vdW-DF2's tests of this slab with Cl, CO and an adatom, a finer k-mesh than the energies' moved an energy of adsorption by up to 0.02 eV (0.9%), a wider cell (where the site was the same) by 0.010 eV (0.5%), and more held layers by 0.007 eV (0.4%), where the percentages are of those energies' mean size.", "method": "Plane-wave PAW DFT in our DFT code. rev-vdW-DF2 made the structures and vibrations, from starts that learned potentials proposed, and r²SCAN+rVV10, optB88-vdW and RPBE are single points on those structures. optB88-vdW is close kin to rev-vdW-DF2, so their agreement shows little, and RPBE has no dispersion, so it binds large fragments too weakly. A star marks what is adsorbed. Each fragment is alone in its cell on a clean face, where a film that grows is crowded and rough. Energies are electronic, with no zero-point energy unless they say so. The slab is Mo66, with its lowest 30 atoms held, in a cell of 1.11 nm² by 22.5 Å, with a dipole correction. Its k-mesh is 2×2 shifted for structures and 3×3 for energies, which are extrapolated from a Gaussian smearing of 0.2 eV. Each energy had a search for lower electronic states. rev-vdW-DF2's also tested for a magnet, and the other methods have spin only where it found one. Wavenumbers are with the slab held still, so by the reduced mass the stretch of a bond to one of its atoms is too low, by up to about half where that atom is much the lighter. Reactants and products are each at their lowest found, and apart, from runs that aren't among those timed here. Atoms count as bonded within 1.22 times the sum of their covalent radii plus 0.1 Å, and hollows of different stacking aren't told apart.", "search": "The learned potential PET-MAD began 18 scans and 40 guesses with the bonds half made, and refined the lowest, which it also tried at 24 other places. Another learned potential climbed from 32 copies of the lowest tops. DFT tried 3 of the lowest paths, and a lower one may exist. Moves between sites and conformers are taken to be faster than the step. One calculator jumped between all these structures, which is the likely cause of any warning on its trajectory's energy.", "known_errors": ["Against 15 barriers of small molecules on Ru, Rh, Ir and NiAl, derived from measurements (three are those of functionals that match molecular beams, one of them RPBE), the mean absolute error was 0.41 eV (46% of the mean size) in rev-vdW-DF2, 0.50 (55%) in r²SCAN+rVV10, 0.35 (39%) in optB88-vdW and 0.16 (18%) in RPBE. On average rev-vdW-DF2 put the 7 from the gas 0.56 eV (77%) too low, the 5 splittings on the surface 0.29 eV (31%) too low and the 3 recombinations 0.28 eV (22%) too high. In rev-vdW-DF2, 29 differences between them of over 0.2 eV (0.87 on average) were 58% off, and 86% had the right sign. So rev-vdW-DF2 missed our pass mark (0.2 eV and 25%, with differences under 50% off and 85% right in sign). RPBE met it. Trends between faces are barely tested. No measured case had a halogen, a precursor or a large ligand, or was on Mo or a silicide.", "No measured case had B, Si, P, a bare cluster or a C–C scission, and the error in an energy of formation grows with each atom.", "A random 162 steps were searched again on PET-MAD alone, about three times as hard and from another seed. In rev-vdW-DF2 its top was over 0.1 eV lower (about 14% of a typical barrier) in 24, and that much higher in 11. Only 10 of the lower ones were converged saddles that lead to the products, and those were at most 0.5 eV lower.", "As a test of the program alone, VASP made r²SCAN+rVV10 single points on the same structures for 1099 steps of smaller fragments without spin. Its barriers differed from our DFT code's by a mean 0.004 eV (0.6% of their mean size), and by at most 0.03."], "outcome": "The top is a saddle that was converged on DFT's forces, with a negative curvature along its mode. DFT relaxations from its two sides gave the structures before and after it. Those could stop at 0.05 eV/Å, so either may be a shelf and no true minimum.", "top_above_the_reactants_eV": {"rev-vdW-DF2": 0.45, "r²SCAN+rVV10": 0.48, "optB88-vdW": 0.42, "RPBE": 0.44, "range": "0.06 eV, 13% of their mean size (0.06 eV without RPBE)"}, "reaction_energy_eV": {"rev-vdW-DF2": -1.59, "r²SCAN+rVV10": -1.69, "optB88-vdW": -1.59, "RPBE": -1.52, "range": "0.17 eV, 11% of their mean size (0.10 eV without RPBE)", "signs": "agree"}, "rates": {"about": "By transition-state theory, at kT/h over the highest in free energy of the top and the two sides, with no tunnelling, diffusion or count of equivalent paths. Where two fragments meet, a constant is per site, and is to be multiplied by both coverages. The adsorbate's atoms vibrate harmonically on a rigid slab, with imaginary modes and those under 50 cm⁻¹ raised to that, which understates the entropy of what is loosely bound.", "°C": [200, 300, 400], "forward": {"rev-vdW-DF2_zero_point_change_to_the_top_eV": -0.04, "rev-vdW-DF2_prefactor_over_the_top_at_300_°C_per_s": "9.9e+12", "log10_rate_constant_per_s": {"rev-vdW-DF2": [8.6, 9.4, 10.0], "r²SCAN+rVV10": [8.3, 9.2, 9.8], "optB88-vdW": [9.0, 9.7, 10.3], "RPBE": [8.8, 9.5, 10.1], "range": [0.7, 0.5, 0.5], "range_without_RPBE": [0.7, 0.5, 0.5]}}, "backward": {"rev-vdW-DF2_zero_point_change_to_the_top_eV": 0.01, "rev-vdW-DF2_prefactor_over_the_top_at_300_°C_per_s": "4.3e+12", "log10_rate_constant_per_s": {"rev-vdW-DF2": [-9.3, -5.5, -2.8], "r²SCAN+rVV10": [-10.6, -6.6, -3.7], "optB88-vdW": [-8.9, -5.1, -2.5], "RPBE": [-8.3, -4.7, -2.1], "range": [2.3, 1.9, 1.6], "range_without_RPBE": [1.7, 1.5, 1.2]}}}, "in_rev-vdW-DF2": {"apart": {"ring-C6*": "C to 3 Mo (×6)", "chain-C6*": "C to 3 Mo (×3); C to 4 Mo (×3)"}, "along_the_path": {"before": {"eV_against_the_top_on_the_structures_mesh": -0.44, "parting_C1–C6_Å": 1.51, "bonded": "C to 3 Mo (×6)"}, "top": {"eV_against_the_top_on_the_structures_mesh": 0.0, "parting_C1–C6_Å": 2.04, "bonded": "C to 3 Mo (×6)"}, "after": {"eV_against_the_top_on_the_structures_mesh": -0.99, "parting_C1–C6_Å": 3.34, "bonded": "C to 3 Mo (×6)"}}, "at_the_top": {"bonds_to_the_slab_Å": {"C1–Mo(s)": [2.11, 2.26, 2.65], "C2–Mo(s)": [2.24, 2.25, 2.51], "C3–Mo(s)": [2.21, 2.24, 2.28], "C4–Mo(s)": [2.18, 2.2, 2.43], "C5–Mo(s)": [2.19, 2.27, 2.5], "C6–Mo(s)": [2.16, 2.19, 2.26]}, "own_bonds_Å": {"C1–C2": 1.4, "C2–C3": 1.43, "C3–C4": 1.46, "C4–C5": 1.47, "C5–C6": 1.41}, "bader_charge_e": -2.94, "bader_charges_e": {"C1": -0.49, "C2": -0.46, "C3": -0.47, "C4": -0.47, "C5": -0.44, "C6": -0.61}, "work_function_eV": {"clean": 4.45, "with_it": 4.64}, "d_band_centre_of_the_bonded_atoms_when_clean_eV": -0.19, "largest_move_of_a_slab_atom_Å": 0.2, "wavenumbers_cm-1": "397i 220 270 293 363 405 436 483 511 521 534 596 744 858 901 1029 1148 1260", "structure_Å": "C1 0.00 0.00 0.61; C2 1.39 0.14 0.59; C3 2.32 1.17 0.96; C4 1.86 2.55 1.16; C5 0.43 2.83 0.97; C6 -0.56 1.96 0.47; Mo(s) 0.31 -0.57 -1.55; Mo(s) 1.22 1.87 -0.83; Mo(s) -1.64 -1.22 0.09; Mo(s) 3.26 -0.05 -0.65; Mo(s) 4.02 2.38 0.06; Mo(s) 2.13 4.43 0.09; Mo(s) -0.76 3.93 -0.62; Mo(s) -1.68 1.44 -1.31"}}, "run_times": ["a search for a fragment's poses with the learned potential PET-MAD (72 atoms): 237 s on 16 vCPUs (AMD EPYC).", "a search for a step's saddles with the learned potential PET-MAD (72 atoms): 389 s on 16 vCPUs (AMD EPYC).", "rev-vdW-DF2 search for a saddle and its ends in our DFT code, with the learned potential PET-MAD choosing the steps, 2 runs (72 atoms): 412 to 451 s each on 16 vCPUs (AMD EPYC).", "rev-vdW-DF2 relaxation of a slab in our DFT code (66 atoms): 29 s on 16 vCPUs (AMD EPYC).", "rev-vdW-DF2 single point on a slab in our DFT code, with a search for lower electronic states, 3 runs (66 to 72 atoms): 15 to 341 s each on 16 vCPUs (AMD EPYC).", "r²SCAN+rVV10 single point on a slab in our DFT code, with a search for lower electronic states, 2 runs (66 to 72 atoms): 109 to 334 s each on 16 vCPUs (AMD EPYC, Intel Xeon).", "optB88-vdW single point on a slab in our DFT code, with a search for lower electronic states, 2 runs (66 to 72 atoms): 31 to 52 s each on 16 vCPUs (AMD EPYC).", "RPBE single point on a slab in our DFT code, with a search for lower electronic states, 2 runs (66 to 72 atoms): 29 to 39 s each on 16 vCPUs (AMD EPYC).", "searches for saddles and their ends with a learned potential, and not DFT (72 atoms): 14 s on one shared H100.", "rev-vdW-DF2 force constants of an adsorbate by finite differences in our DFT code (72 atoms): 462 s on 16 vCPUs (AMD EPYC)."]}